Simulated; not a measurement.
{"formula": "MgAl2O4", "space_group": "Cmcm", "property": "point defect", "of": {"defect": "interstitial H"}, "method": {"name": "HSE06 supercell at one k-point, with the atoms held where r²SCAN left them after a search in PBEsol, and corrected for its size", "program": "VASP 6.6.1, with our DFT code for the band gap and the permittivities, and pydefect 0.10.1 for the correction", "known_error": "Hydrogen's levels were 0.09 eV from measured ones on average in eight semiconductors, though in wide gaps it came out deep where a shallow state is also seen."}, "notes": ["Charges from +1 to −1 were calculated, in a supercell of 112 atoms whose images lie 10.7 Å apart. There, at one mean-value k-point, away from Γ, VASP relaxed eleven defect structures with PBEsol, and then, with r²SCAN, the best at each charge that the defect held. A relaxation stops, often at its first step in the second functional, once it is predicted to gain under 4 meV more in the first or 8 meV in the second, and that gain is counted. One that runs out of steps may have up to 50 meV left. The size correction (after Kumagai and Oba) uses a static permittivity of 11.5 to 18.4 by axis.", "Only its likeliest places were calculated, so a lower one may have been missed. Only the nearest neighbours are listed, so longer bonds may be left out.", "The remaining notes are on the crystal's structure and ground state.", "The gap in r²SCAN is typically 20 to 30% too narrow, by our tests."], "caution": "Some of these results are doubtful; see the notes after them.", "structure": {"cell": {"a": 2.775, "b": 9.17, "c": 9.372}, "sites": [["Mg", "4c", 0, 0.1113, 0.25], ["Al", "8f", 0, 0.3656, 0.0731], ["O", "4a", 0, 0, 0], ["O", "4c", 0, 0.4518, 0.25], ["O", "8f", 0, 0.2699, 0.6101]], "relaxed_in": "r²SCAN", "starting_structure": "a calculated one from the Open Quantum Materials Database"}, "values": {"host_band_gap_eV": 7.12, "stable_charges": null, "transition_levels": [{"charges": "+1/-1", "above_valence_band_eV": null, "below_conduction_band_eV": null}]}, "ground_state": {"method": "r²SCAN", "program": "our DFT code", "energy_above_hull_meV_per_atom": 97, "magnetic_order": "none"}, "notes_on_the_results": {"notes": ["VASP then ran HSE06 on two of the defect's structures and on the perfect cell, with the atoms held. Those are the states that were stable in r²SCAN or might become so, and the hybrid hasn't tested any other charge. The valence-band top is the perfect cell's highest level, moved by r²SCAN's step from its k-point to the true top, and the gap of 7.1 eV is HSE06's by our DFT code.", "As the Fermi level rises through the gap, the defect's charge seems to go from +1 to −1. (+1/−1) isn't settled: at a charge of 0, the search for a trapped electron found only one that has at most a quarter of its orbital on any one atom, and whose depth this method can't give. Whatever that state's energy, the charges +1 and −1 cross 5.24 eV above the valence-band top and 1.88 eV below the conduction-band bottom, so the donor level is at least that deep. The charge of −1 may not be stable at all, since the state at a charge of 0 may lie lower.", "Counting from the valence-band top, the study from r²SCAN's energies, in the same gap, has (+1/−1) unsettled at 5.31 eV.", "At a charge of +1, it has 1 O at 1.08 Å. At a charge of −1, it has 1 Mg at 1.61 Å and 2 Al at 1.63 to 1.67 Å.", "HSE06 often makes so wide a gap too narrow, by a few tenths of an eV or, in the widest, by over 2 eV, so levels may lie further from one edge or both than is given, and one just inside the true gap may be missed.", "The remaining notes are on the crystal's structure and ground state.", "The crystal lies 97 meV per atom above another structure of this formula, a measured one (COD 9005807) in space group Fd-3m."]}, "run_times": {"this_property": ["Our DFT code, r²SCAN single point (14 atoms, 80 k-points): 6 s on 4 vCPUs (AMD EPYC).", "Our DFT code, HSE06 single point with band energies (14 atoms, 40 k-points, bands at 3 k-points): 22 s on 16 vCPUs (AMD EPYC).", "Our DFT code, r²SCAN single point with band energies (14 atoms, 225 k-points, bands at 4 k-points): 14 s on 4 vCPUs (Intel Xeon).", "Our DFT code, r²SCAN DFPT Γ-point phonons, permittivity and Born charges with their ground state (14 atoms, 80 k-points, further k-points of its own for the field's response): 14 s on 16 vCPUs (AMD EPYC).", "pydefect, finite-size charge corrections, 17 runs: 2 to 3 s each on 4 vCPUs, summing to 37 s.", "Its runs, timed or not, include those on the perfect crystal, and the semilocal search for the defect's structures."]}}